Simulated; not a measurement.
{"formula": "La2H4S", "space_group": "R-3m", "property": "lattice thermal conductivity", "of": {"temperature_K": 600}, "method": {"name": "the phonons' Boltzmann equation with three-phonon, four-phonon and isotope scattering, and wave-like tunnelling between branches, on forces from r²SCAN", "program": "The DFT code, phono3py 4.13 and FourPhonon 1.3, with our own scripts for the force constants", "known_error": "In our test of r²SCAN near 300 K on 7 crystals with such strongly damped phonons, it was typically a factor of 1.4 from the measured value, and mostly too low. None of those was a metal or a magnet, or held hydrogen."}, "notes": ["The crystal is taken as perfectly ordered, and any mixing of its elements on one kind of site, as in a solid solution, would usually lower the conductivity, and greatly if their masses differ widely.", "The conductivity is a mean over directions, for the perfect lattice as it is at 0 K, whether or not that survives to this temperature.", "The force constants were fitted to the forces in 114 randomly displaced supercells, with Born charges found by perturbation theory with r²SCAN.", "The strongest bonds set the cubic forces' share, which says little of a loosely held atom.", "The carriers' medians are weighted by the heat that each mode carries, and that of the free path needn't be the product of the other two. These medians follow whichever modes still carry the heat, so more scattering can raise them.", "Branches are counted from the lowest at each wavevector.", "The phonons' mesh has 1,521 wavevectors, and a listed mode's share of the heat is that of all its equivalent wavevectors together. The modes nearest Γ also stand for the longer waves that the mesh misses, so their shares, and those of the lowest frequencies, depend on the mesh.", "Tunnelling between branches is in the conductivity, and is left out of the shares of the heat and of the medians.", "Hydrogen's zero-point motion is large, and its effect on the force constants is left out. In our test, r²SCAN gave LiH 1.5 times its measured conductivity, and NaH 3 times a pressed pellet's.", "Wavevectors q are in the reciprocal axes of the conventional cell.", "The remaining notes are on the crystal's structure and ground state.", "The gap in r²SCAN is typically 20 to 30% too narrow, by our tests."], "caution": "Some of these results are doubtful; see the notes after them.", "values": {"conductivity_W_per_m_K": 6.2, "conductivity_by_axis_W_per_m_K": {"a": 7.1, "b": 7.1, "c": 4.5}, "isotopically_pure_conductivity_W_per_m_K": 6.2, "conductivity_in_100_nm_grains_W_per_m_K": 4.7, "conductivity_by_axis_within_one_100_nm_grain_W_per_m_K": {"a": 5.6, "b": 5.6, "c": 2.9}, "frequency_below_which_heat_is_carried_in_100_nm_grains_cm-1": {"50%": 97, "90%": 165}, "percent_of_heat_by_the_lowest_three_branches_in_100_nm_grains": 56, "lattice_thermal_diffusivity_mm2_per_s": 2.7, "isochoric_heat_capacity_MJ_per_m3_K": 2.31, "heat_carriers": {"median_free_path_nm": 17, "median_speed_km_per_s": 2.8, "median_lifetime_ps": 6.0, "percent_of_heat_capacity_that_carries_half_the_heat": 2.4}, "frequency_below_which_heat_is_carried_cm-1": {"50%": 81, "90%": 156}, "percent_of_heat_by_frequency_cm-1": {"0 to 25": 5, "25 to 50": 23, "50 to 75": 19, "75 to 100": 16, "100 to 125": 15, "125 to 150": 10, "150 to 175": 6, "175 to 200": 1, "200 to 225": 1, "over 225": 5}, "percent_of_heat_by_branch": {"1": 17, "2": 24, "3": 23, "4": 12, "5": 10, "6": 8, "7 to 21": 6}, "modes_that_carry_the_most_heat": [{"branch": 3, "at": "q = (1/13, 0, 0)", "equivalent_wavevectors": 6, "frequency_cm-1": 42, "speed_km_per_s": 5.5, "lifetime_ps": 20, "percent_of_heat": 3.2}, {"branch": 3, "at": "q = (0, 0, 1/3)", "equivalent_wavevectors": 2, "frequency_cm-1": 26, "speed_km_per_s": 5.2, "lifetime_ps": 98, "percent_of_heat": 3.0}, {"branch": 3, "at": "q = (0, 1/13, 1/3)", "equivalent_wavevectors": 6, "frequency_cm-1": 46, "speed_km_per_s": 5.1, "lifetime_ps": 23, "percent_of_heat": 2.6}, {"branch": 2, "at": "q = (1/13, 0, 0)", "equivalent_wavevectors": 6, "frequency_cm-1": 25, "speed_km_per_s": 3.3, "lifetime_ps": 39, "percent_of_heat": 2.3}, {"branch": 2, "at": "q = (1/13, 0, 1/3)", "equivalent_wavevectors": 6, "frequency_cm-1": 29, "speed_km_per_s": 3.4, "lifetime_ps": 43, "percent_of_heat": 2.1}, {"branch": 1, "at": "q = (1/13, 0, 1/3)", "equivalent_wavevectors": 6, "frequency_cm-1": 28, "speed_km_per_s": 3.1, "lifetime_ps": 38, "percent_of_heat": 1.6}, {"branch": 3, "at": "q = (1/13, 1/13, 1/3)", "equivalent_wavevectors": 12, "frequency_cm-1": 72, "speed_km_per_s": 5.0, "lifetime_ps": 8.7, "percent_of_heat": 1.5}, {"branch": 2, "at": "q = (0, 1/13, 1/3)", "equivalent_wavevectors": 6, "frequency_cm-1": 29, "speed_km_per_s": 3.4, "lifetime_ps": 31, "percent_of_heat": 1.5}], "heat_capacity_weighted_anharmonic_linewidth_percent_of_frequency": 4.2, "cubic_forces_at_classical_thermal_displacements_percent_of_harmonic": 24, "four_phonon_percent_of_heat_carrying_phonons_scattering": 9, "tunnelling_percent_of_conductivity": 4}, "structure": {"cell": {"a": 4.017, "c": 22.106}, "sites": [["La", "6c", 0, 0, 0.2457], ["H", "6c", 0, 0, 0.1359], ["H", "6c", 0, 0, 0.431], ["S", "3a", 0, 0, 0]], "relaxed_in": "r²SCAN", "starting_structure": "a calculated one from the Alexandria database"}, "ground_state": {"method": "r²SCAN", "program": "dft", "energy_above_hull_meV_per_atom": 0, "magnetic_order": "none"}, "notes_on_the_results": {"notes": ["The conductivity would be 10% higher without four-phonon scattering, and 3% lower in the relaxation-time approximation.", "Our own correction for the longest sound waves, which phono3py's mesh samples poorly, gives 8% of the conductivity.", "The grains' walls are taken to scatter every phonon. The conductivity in grains includes 0.24 W/(m K) of tunnelling, which was calculated again with the walls' scattering added to the modes' widths. The values by axis within one grain include tunnelling.", "Tunnelling isn't calculated again for the mean values without four-phonon scattering and with one isotope of each element, but is held at 0.23 W/(m K).", "By the fitted force constants, the lowest optical mode at Γ is 84 cm⁻¹, moving the atoms mostly perpendicular to c, with 99% of its kinetic energy on La; and the lowest mode of the waves that double the cell, at q = (0, 0, 3/2), is 49 cm⁻¹, moving the atoms mostly perpendicular to c, with 87% of its kinetic energy on La and 12% on S. A mode can be low because its atoms are heavy, so these shares needn't show which atom is held most loosely.", "At 600 K its phonons are strongly damped. Heat then also shifts their frequencies, which is left out, and can change the value by a third or more.", "A separate calculation of its harmonic spectrum, by frozen waves, found no imaginary mode at its own wavevectors."]}, "run_times": {"this_property": ["Drawing of randomly displaced supercells: 1 s on 4 vCPUs (AMD EPYC).", "r²SCAN single point, 96 runs: from 5 s (21 atoms, 16 k-points) to 16 s (35 atoms, 12 k-points) on 4 vCPUs (AMD EPYC), summing to 16 min.", "r²SCAN single point, 22 runs: from 5 s (35 atoms, 18 k-points) to 17 s (35 atoms, 36 k-points) on 16 vCPUs, summing to 3.2 min.", "r²SCAN DFPT permittivity and Born charges with their ground state (7 atoms, 196 k-points, further k-points of its own for the field's response): 6 s on 16 vCPUs (Intel Xeon).", "phono3py and FourPhonon, phonon Boltzmann transport with three-phonon scattering and randomly sampled four-phonon processes, after a fit of force constants to given forces (7 atoms, 1,521 three-phonon q-points): 3.0 min on 16 vCPUs (Intel Xeon).", "Together these used 2.7 vCPU-hours."]}}